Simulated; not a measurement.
{"formula": "Y6AgIn3", "space_group": "P2_1/m", "property": "relaxed structure and formation energy", "method": {"name": "r²SCAN", "program": "dft", "known_error": "On alloys and other crystals with few anions or none in our tests, it missed measured formation enthalpies by 0.05 eV per atom and volumes by 1.5% on average. Its competing phases and elements may have used any of our builds. Put on one zero, their energies agreed within 0.13 meV per atom in nine of ten, but about one magnetic run in fifty ended in another state."}, "notes": ["A learned potential took the relaxation's first steps, and DFT finished it. No distortion of lower symmetry was looked for, except any that an order of spins or orbitals brings, so the crystal may be unstable against one.", "The hull is built from a list of measured and predicted phases of these elements, in the same method. Most of those were relaxed by a learned potential and then loosely by DFT, which in a few left the potential's cell as it was.", "In our tests the cohesive energies of 22 transition metals missed by 0.4 eV per atom on average, and a compound carries its elements' errors in proportion.", "The states at the Fermi level are averaged over about 0.1 eV.", "A label such as Y1 counts that element's sites, in the structure's order.", "The formation energy is relative to hcp Y (ferromagnetic in r²SCAN, unlike the real metal; the moments lower that metal by about 40 meV per Y atom), fcc Ag and tetragonal In.", "Our list of phases has no other structure of this formula, so none was compared."], "caution": "Some of these results are doubtful; see the notes after them.", "values": {"formation_energy_eV_per_atom": -0.424, "energy_above_hull_meV_per_atom": 85, "cohesive_energy_eV_per_atom": 3.9, "band_gap_eV": 0.0, "states_at_fermi_level_per_eV_per_atom": 0.71, "unenhanced_sommerfeld_coefficient_mJ_per_K2_per_mol_of_atoms": 1.68, "density_g_per_cm3": 5.99, "volume_Å3_per_atom": 27.33, "magnetic_order": "ferromagnetic", "kind_of_order_is_decided_in_this_method": false, "net_moment_μB_per_formula_unit": 1.48, "dimensions_of_bonding": 3, "is_polar": false, "nearest_neighbours_Å": {"Y–Ag": 2.94, "Y–In": 3.07}, "neighbours": {"Y1": "7 In at 3.17 to 3.60 Å and 5 Y at 3.44 to 3.71 Å [anticuboctahedron]", "Y2": "4 In (1 at 3.16, 1 at 3.39 and 2 at 3.45 Å), 3 Ag (2 at 3.22 and 1 at 3.29 Å) and 7 Y at 3.56 to 3.81 Å", "Y3": "4 In (2 at 3.31, 1 at 3.39 and 1 at 3.68 Å) and 8 Y at 3.34 to 3.71 Å", "Y4": "1 Ag at 2.94 Å, 4 In (1 at 3.07, 2 at 3.23 and 1 at 3.51 Å) and 6 Y at 3.34 to 3.57 Å", "Y5": "3 Ag (2 at 3.20 and 1 at 3.26 Å), 4 In (1 at 3.31, 2 at 3.36 and 1 at 3.89 Å) and 7 Y at 3.56 to 3.71 Å", "Y6": "1 Ag at 2.98 Å, 5 In (2 at 3.13, 1 at 3.21 and 2 at 3.32 Å) and 5 Y (2 at 3.46, 2 at 3.60 and 1 at 3.81 Å)", "Ag": "8 Y at 2.94 to 3.29 Å [cube]", "In1": "8 Y at 3.07 to 3.38 Å and 3 In (2 at 3.55 and 1 at 3.65 Å)", "In2": "11 Y at 3.23 to 3.89 Å and 1 In at 3.65 Å [anticuboctahedron]", "In3": "9 Y at 3.13 to 3.68 Å and 2 In at 3.55 Å"}, "shortest_distances_of_other_pairs_Å": {"Ag–In": 3.82, "Ag–Ag": 3.97}, "lowest_mixture_of_other_formulas": [{"formula": "Y3In2", "space_group": "I4/mcm", "share_of_atoms": 0.6, "formation_energy_eV_per_atom": -0.592, "structure_is_by_analogy": true}, {"formula": "Y8AgIn3", "space_group": "P6_3mc", "share_of_atoms": 0.24, "formation_energy_eV_per_atom": -0.426, "structure_is_by_analogy": true}, {"formula": "YAg", "space_group": "Pm-3m", "share_of_atoms": 0.16, "formation_energy_eV_per_atom": -0.323, "structure_is_from": "the Materials Project"}], "energy_above_that_mixture_meV_per_atom": 85}, "structure": {"cell": {"a": 9.272, "b": 5.318, "c": 11.693, "beta": 108.59}, "sites": [["Y", "2e", 0.0358, 0.25, 0.4126], ["Y", "2e", 0.2621, 0.25, 0.0004], ["Y", "2e", 0.3634, 0.25, 0.3337], ["Y", "2e", 0.3999, 0.25, 0.6276], ["Y", "2e", 0.6512, 0.25, 0.1848], ["Y", "2e", 0.837, 0.25, 0.8307], ["Ag", "2e", 0.5475, 0.25, 0.891], ["In", "2e", 0.1218, 0.25, 0.7163], ["In", "2e", 0.7221, 0.25, 0.5313], ["In", "2e", 0.9741, 0.25, 0.1202]], "relaxed_in": "r²SCAN", "before_relaxation": {"source": "a calculated one from the Alexandria database", "space_group": "P2_1/m", "cell": {"a": 9.308, "b": 5.325, "c": 11.692, "beta": 108.81}, "sites": [["Y", "2e", 0.0377, 0.25, 0.4139], ["Y", "2e", 0.2614, 0.25, 0.0032], ["Y", "2e", 0.3645, 0.25, 0.3368], ["Y", "2e", 0.4007, 0.25, 0.6292], ["Y", "2e", 0.6549, 0.25, 0.189], ["Y", "2e", 0.8332, 0.25, 0.8287], ["Ag", "2e", 0.5439, 0.25, 0.8983], ["In", "2e", 0.1192, 0.25, 0.7168], ["In", "2e", 0.7228, 0.25, 0.5283], ["In", "2e", 0.9735, 0.25, 0.1204]]}}, "notes_on_the_results": {"notes": ["The magnetic order is undecided, since the lowest states are too close to rank with confidence. DFT often gives a metal weak moments that the real one lacks, so this one's may not be real."]}, "run_times": {"relaxation_and_ground_state": ["The learned potential PET-MAD, first guess at the structure, which DFT may not use (20 atoms): 12 s on 4 vCPUs (AMD EPYC).", "r²SCAN single point (20 atoms, 18 k-points, spin-polarised): 55 s on 4 vCPUs (Intel Xeon).", "r²SCAN single point, 28 runs: from 16 s (20 atoms, 96 k-points, spin-polarised, light settings) to 9.7 min (40 atoms, 48 k-points, spin-polarised, light settings) on 16 vCPUs, summing to 64 min.", "r²SCAN relaxation (20 atoms, 72 k-points, spin-polarised, 5 steps): 91 s on 16 vCPUs (Intel Xeon).", "r²SCAN single point with band energies (20 atoms, 192 k-points, bands at 141 k-points, spin-polarised): 62 s on 16 vCPUs (AMD EPYC).", "Together these used 18 vCPU-hours."]}}